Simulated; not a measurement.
{"formula": "BaMnO3", "space_group": "P6_3/mmc", "property": "effective masses", "method": {"name": "r²SCAN+U without spin–orbit coupling or phonons, as the bare bands' conductivity masses, averaged over each edge's carriers at 300 K", "program": "The DFT code and BoltzTraP2 26.3.1", "known_error": "We have no test on magnets, whose masses depend strongly on the functional and the U."}, "notes": ["A carrier's mass is the harmonic mean over directions.", "The distance to the next band is the least at one k-point, among the states within 0.1 eV of the edge.", "The moments are held in their order, which a real crystal may have lost at 300 K. Another order, even of nearly the same energy, can halve or double a heavy mass.", "These masses can depend strongly on the U, and with the same U two codes differed by a quarter in one of our tests. Real carriers in such a crystal may hop as small polarons, which are left out.", "The remaining notes are on the crystal's structure and ground state.", "In our tests on oxides, the gap in r²SCAN with a U missed measured ones by 0.5 eV on average, and was about as often too wide as too narrow.", "r²SCAN+U can choose the wrong magnetic order, or give one to a crystal that really has none."], "caution": "Some of these results are doubtful; see the notes after them.", "values": {"electron_mass_mₑ": 2.2, "electron_masses_by_direction_mₑ": {"in the ab plane": 3.4, "along c": 1.3}, "electron_density_of_states_mass_mₑ": 3.3, "effective_density_of_conduction_states_at_300_K_per_cm3": 1.5e+20, "conduction_bottom_at": "Γ", "distance_to_the_next_conduction_band_of_its_spin_eV": 0.0, "hole_mass_mₑ": 2.9, "hole_masses_by_direction_mₑ": {"in the ab plane": 2.8, "along c": 3.2}, "hole_density_of_states_mass_mₑ": 2.5, "effective_density_of_valence_states_at_300_K_per_cm3": 1e+20, "valence_top_at": "Γ", "distance_to_the_next_valence_band_of_its_spin_eV": 0.12}, "structure": {"cell": {"a": 5.647, "c": 9.227}, "sites": [["Ba", "2a", 0, 0, 0], ["Ba", "2c", "1/3", "2/3", 0.25], ["Mn", "4f", "1/3", "2/3", 0.6124], ["O", "6g", 0.5, 0, 0], ["O", "6h", 0.8118, 0.6236, 0.25]], "relaxed_in": "r²SCAN+U (U = 1.7 eV on Mn)", "starting_structure": "a calculated one from the Materials Project"}, "ground_state": {"method": "r²SCAN+U", "program": "dft", "energy_above_hull_meV_per_atom": 10, "magnetic_order": "antiferromagnetic"}, "notes_on_the_results": {"notes": ["Two bands of one spin meet at the conduction bottom.", "The remaining notes are on the crystal's structure and ground state.", "The crystal lies 10 meV per atom above another structure of this formula, a measured one (COD 4002228) in space group P6_3/mmc too but with its atoms arranged differently."]}, "run_times": {"this_property": ["r²SCAN+U single point with band energies, 5 runs (20 atoms, 196 k-points, spin-polarised): from 28 s (bands at 30 k-points) to 95 s (bands at 320 k-points) on 16 vCPUs (AMD EPYC), summing to 4.9 min.", "BoltzTraP2, band interpolation and Boltzmann transport (20 atoms, 22 bands, 151 irreducible k-points): 10 s on 4 vCPUs (AMD EPYC).", "Together these used 79 vCPU-minutes."]}}